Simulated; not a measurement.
{"formula": "Li2Mg2NiIrSn2", "space_group": "P-4m2", "property": "plasma frequency and Fermi velocity", "method": {"name": "r²SCAN", "program": "The DFT code and BoltzTraP2 26.3.1", "known_error": "In our tests on 28 metals, its plasma frequencies missed the measured ones by 13% in the median and were mostly too high, most of all in the magnets Fe and FeSn, at 1.7 and 2.6 times the measured."}, "notes": ["BoltzTraP2 interpolated the bands from 396 irreducible k-points. The sums over the Fermi surface are at 300 K, without spin–orbit coupling. The plasma frequency is Drude's, unscreened. All electrons are taken to have one mean free path λ, which isn't calculated. Correlations that make electrons heavier are left out."], "structure": {"cell": {"a": 4.475, "c": 6.311}, "sites": [["Li", "1a", 0, 0, 0], ["Li", "1c", 0.5, 0.5, 0.5], ["Mg", "2g", 0, 0.5, 0.2495], ["Ni", "1b", 0.5, 0.5, 0], ["Ir", "1d", 0, 0, 0.5], ["Sn", "2g", 0, 0.5, 0.7571]], "relaxed_in": "r²SCAN", "starting_structure": "a calculated one from the Open Quantum Materials Database"}, "values": {"plasma_frequency_eV": 5.52, "rms_fermi_velocity_1e5_m_per_s": 7.27, "resistivity_times_mean_free_path_1e-16_ohm_m2": 12.1, "lowest_plasma_frequency_eV": 4.87, "highest_plasma_frequency_eV": 5.81, "resistivity_times_mean_free_path_along_best_axis_1e-16_ohm_m2": 10.9, "resistivity_times_mean_free_path_along_worst_axis_1e-16_ohm_m2": 15.7}, "ground_state": {"method": "r²SCAN", "program": "dft", "energy_above_hull_meV_per_atom": 4, "magnetic_order": "none"}, "notes_on_the_results": {"notes": ["The plasma frequency is 5.81 eV in the ab plane and 4.87 along c, with a root mean square of 5.52. On their own k-mesh, these sums have 0.35 states per eV and atom at the Fermi level.", "The resistivity times λ is 10.9 × 10⁻¹⁶ Ω m² in the ab plane and 15.7 along c, with a harmonic mean of 12.1."]}, "run_times": {"this_property": ["r²SCAN single point with band energies, 2 runs (8 atoms, 392 k-points): 9 s (bands at 168 k-points) and 10 s (bands at 72 k-points) on 4 vCPUs (AMD EPYC).", "r²SCAN single point with band energies, 3 runs (8 atoms, 392 k-points): from 13 s (bands at 396 k-points) to 21 s (bands at 320 k-points) on 16 vCPUs (Intel Xeon), summing to 50 s.", "BoltzTraP2, band interpolation and Boltzmann transport, 3 runs (8 atoms): from 8 s (5 bands, 168 irreducible k-points) to 9 s (6 bands, 72 irreducible k-points) on 4 vCPUs (Intel Xeon), summing to 25 s.", "Together these used 16 vCPU-minutes."]}}